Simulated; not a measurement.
{"property": "core-level binding energies and their shifts (XPS)", "surface": "bare amorphous HfO₂", "species": "H2S (hydrogen sulfide), after a reaction on the surface. It is split into SH (bonded to the surface's Hf) and H (bonded to the surface's O). Within the adsorbate 1 S–H bond opened.", "structure_from": "r²SCAN+rVV10 in our DFT code relaxed it, after a search with a learned potential. That search was for the whole adsorbate and met this product on the way, so other products may lie lower, and the barrier to it wasn't calculated. In that functional it lies at -2.12 eV from the clean slab and the free adsorbate.", "series": ["Core levels of the products of the adsorption of the hydrides of Si, P, S and Cl on bare amorphous HfO₂, changing the element", "Core levels of the products of the adsorption of H2S on bare HfO₂, changing its form and face", "Core levels of the products of the adsorption of H2S on amorphous HfO₂, changing how the surface is ended"], "slab": "The slab was cut from a glass that the learned potential PET-MAD-S 1.6 quenched from the melt, and that r²SCAN+rVV10 relaxed to zero stress. Its lower part is held, and carries three split water molecules. That potential placed the water, and annealed the slab, and r²SCAN+rVV10 then chose among several forms. Here its cell has 59 O, 28 Hf, 8 H and S in all, on 1.19 nm², which makes 0.84 of the added species per nm². This is one patch of 1.2 nm² of one glass, whose sites differ from each other and from other patches'.", "definition": "A binding energy is the energy that takes one electron out of that atom's core shell, with the other electrons relaxed and the nuclei held, as in the main line of an X-ray photoelectron spectrum (XPS). It counts from the clean face's vacuum level, with the substrate's own lines held where they are on the clean face, as spectra are aligned in practice. A measured spectrum counts from the sample's Fermi level, and so lies several eV lower, so it's the distances between the lines here, the substrate's included, that compare with one. A shift is this line less the other, so that a positive one is a higher binding energy. Its initial-state part is the change in the depth of the shell's Kohn–Sham level without a hole, and its final-state part is the rest, which is negative where the hole is better screened. Satellites, multiplets and vibrations are left out.", "method": "Plane-wave PAW DFT in VASP 6.6.1, in r²SCAN, HSE06 and PBEsol, all on that one structure, with a cutoff of 450 eV, real-space projectors, Gaussian smearing of 0.05 eV, the Γ point, and the Coulomb kernel cut off across the vacuum. The PAW files are O, Hf_sv_GW, H and S_GW. Each energy is the difference of two self-consistent total energies, with and without the hole (ΔSCF). The hole is spherical and has no spin, and the rest of the core is frozen. The runs have no spin. The electron leaves the slab. Our own classical correction turns the thin slab, with a hole in every cell, into a thick solid with one hole. It treats the hole as a charge in a layered dielectric (after Komsa and Pasquarello, Phys. Rev. Lett. 110, 095505, 2013), whose permittivity is the slab's own answer to a field in r²SCAN. With a hole the bands' fillings are held, with few or no empty bands, so VASP's warnings of too few bands and of their order are expected. The energy is minimised until a step gains under 3 meV, or for at most 16 steps (twice, if those still gain over 30), in PBEsol from the ground state's orbitals, and then in each other functional from the last one's. That aims at the state which grows out of the ground state, though where the hole pulls an empty level down, electrons can drift into it. Charges are Bader's, from critic2, and count the hole's own. They're only a rough guide to a shift, since a hole makes its atom's basin swell, and the border between two atoms of one element moves easily. So a species' gain of Bader electrons overstates what the hole draws from the slab, most of all where its atom is bonded to the surface. A bond here is a distance within about 0.4 Å of the sum of two covalent radii.", "scale": "The calculation gives only differences, so each functional is made to match one measured line of each element, which no shift depends on: S 2p3/2 at 170.2 eV in H2S gas (as given by Jolly, 1980); Hf 4f7/2 at 14.2 eV from the Fermi level in hafnium (as given by the X-Ray Data Booklet), with HSE06 made to match r²SCAN on HfCl4 gas instead; O 1s at 539.9 eV in H2O gas (as given by Ozaki et al., 2016). ", "known_errors": "Our lab check was on OH, water and small molecules on oxides, half of them on TiO₂. r²SCAN missed 14 measured shifts between two lines of one element in one sample by 0.30 eV on average, or 11% of their mean size (HSE06 by 0.31 eV and PBEsol by 0.29 eV), and by 1.1 at most, and had the right sign in 14 of the 14 of 0.2 eV or more. It missed 4 distances between lines of unlike elements by 0.34 eV on average, or 0.16% (HSE06 by 0.26 eV and PBEsol by 0.53 eV), and by 0.5 at most. That met our own marks. It had no case like this one, with such a species on this sort of substrate, so these values' errors may be larger. A transition metal's own line in a compound is less sure: r²SCAN missed 6 measured shifts of Ti, Cr, Fe and Co between gases by 0.45 eV on average, or 18% (HSE06 by 0.30 eV). The scale of Hf is set in a metallic crystal, and carries over to other materials less well. On such scales r²SCAN's binding energies of gases were off from measurements by -0.1 to +0.1 eV for Sn, -1.2 to -0.3 eV for Ti, -1.1 to -0.3 eV for Cr, +0.3 to +0.4 eV for Fe and +0.2 to +0.9 eV for Co (at most 0.3%), and no other element was tested. A distance between such a line and another element's has that error too, and shifts between like compounds should be surer. On the molecules by which we chose the PAW files, r²SCAN's shifts differed on average from those of all-electron PySCF, whose whole core relaxes, by 0.29 eV for S (6%; 6 molecules; 0.05 eV in the final-state part alone), 0.04 eV for Hf (2%; 3 molecules; 0.25 eV in the final-state part alone) and 0.03 eV for O (2%; 8 molecules; 0.05 eV in the final-state part alone). In tests on a few insulators and semiconductors, a line moved by 0.03 eV on average and 0.16 at most with the holes twice as far apart, at the same coverage (21 holes, in PBEsol); by 0.03 eV on average and 0.10 at most with a thicker slab (9 holes, in PBEsol); by 0.01 eV on average and 0.08 at most with a finer k-mesh (15 holes, in PBEsol); by 0.03 eV on average and 0.13 at most with a cutoff of 600 eV and exact projectors (9 holes, in r²SCAN). Between our thin slabs of one compound, the distance of the substrate's own lines from each other varies by up to about 0.4 eV (0.7 in SrTiO₃). No shift of a surface species from a free molecule was checked against measurements, and such a one also has the error of the face's vacuum level. The lines are for this coverage, and include the field of the species in the other cells. In three PBEsol tests outside metals, a quarter of the coverage moved a line by 0.14 to 0.37 eV, or 14 to 27% of the species' change to the vacuum level. A line also depends on its structure: bonds 0.02 Å shorter moved one molecule's Hf 4f by 0.22 eV.", "substrate": {"about": "Its own lines are of a hole on one atom near the clean slab's middle, which is only 5 Å under its outermost atoms, moved by their initial-state shifts to the mean of that element's atoms there.", "binding_energy_eV": {"Hf 4f7/2": {"r²SCAN": 21.77, "HSE06": 21.77, "PBEsol": 21.44}, "O 1s": {"r²SCAN": 535.61, "HSE06": 535.62, "PBEsol": 535.77}}, "standard_deviation_of_those_atoms'_levels_in_r²SCAN_eV": {"Hf": 0.26, "O": 0.36}, "electronic_permittivity_in_the_slab's_middle_in_r²SCAN": 4.4, "change_of_the_vacuum_level_from_the_clean_face's_in_r²SCAN_eV": 0.13}, "lines": [{"line": "S 2p3/2", "atom": "S1", "which_is": "S in SH, bonded to H, and to Hf of the surface", "atoms_like_it_with_itself": 1, "bond_lengths_ang": {"H": [1.34], "surface Hf": [2.48]}, "hydrogen_bonds": ["accepted from O, 2.64 Å from the H"], "height_over_the_clean_face's_outermost_heavy_atom_ang": 0.6, "binding_energy_eV": {"r²SCAN": 166.9, "HSE06": 166.93, "PBEsol": 166.98}, "shifts": [{"from": "free H2S's S bonded to 2 H", "eV": {"r²SCAN": -3.3, "HSE06": -3.27, "PBEsol": -3.22}, "initial-state_part_in_r²SCAN_eV": -0.96, "final-state_part_in_r²SCAN_eV": -2.34}], "in_r²SCAN": {"bader_charge_without_and_with_the_hole_e": [-0.51, -0.28], "species'_gain_of_bader_electrons_with_the_hole": 0.3, "correction_for_the_hole's_images_already_included_eV": 2.65}}, {"line": "Hf 4f7/2", "atom": "Hf2", "which_is": "surface Hf bonded to 5 O, and to S of the species", "atoms_like_it_with_itself": 1, "bond_lengths_ang": {"O": [2.03, 2.05, 2.17, 2.21, 2.23], "species S": [2.48]}, "height_over_the_clean_face's_outermost_heavy_atom_ang": -1.7, "binding_energy_eV": {"r²SCAN": 21.78, "HSE06": 21.78, "PBEsol": 21.45}, "shifts": [{"from": "the substrate's own line", "eV": {"r²SCAN": 0.01, "HSE06": 0.0, "PBEsol": 0.01}, "initial-state_part_in_r²SCAN_eV": 0.05, "final-state_part_in_r²SCAN_eV": -0.04}], "in_r²SCAN": {"bader_charge_without_and_with_the_hole_e": [2.55, 2.61], "correction_for_the_hole's_images_already_included_eV": 2.42}}, {"line": "O 1s", "atom": "O3", "which_is": "surface O bonded to H and 2 Hf", "atoms_like_it_with_itself": 1, "bond_lengths_ang": {"H": [0.97], "Hf": [2.16, 2.18]}, "hydrogen_bonds": ["donated to S, 2.64 Å from the H"], "height_over_the_clean_face's_outermost_heavy_atom_ang": -0.4, "binding_energy_eV": {"r²SCAN": 536.97, "HSE06": 536.97, "PBEsol": 536.99}, "shifts": [{"from": "the substrate's own line", "eV": {"r²SCAN": 1.36, "HSE06": 1.35, "PBEsol": 1.22}, "initial-state_part_in_r²SCAN_eV": 0.38, "final-state_part_in_r²SCAN_eV": 0.98}], "in_r²SCAN": {"bader_charge_without_and_with_the_hole_e": [-1.36, -0.82], "correction_for_the_hole's_images_already_included_eV": 2.49}}], "agreement_of_the_functionals": {"shifts_whose_sign_they_agree_on": 2, "shifts_whose_sign_they_disagree_on": 0, "other_shifts_within_0.1_eV_of_zero_in_one_or_more": 1, "their_mean_span": "0.08 eV, or 5% of the shifts' mean size"}, "clean_face's_top_atoms'_binding_energies_in_r²SCAN_eV": ["O bonded to 3 Hf, 2.7 Å deep: 535.61", "Hf bonded to 5 O, 0.8 Å deep: 21.31", "Hf bonded to 5 O, 1.9 Å deep: 21.94", "O bonded to 2 Hf, 0.5 Å deep: 534.55", "O bonded to 2 Hf, 0.4 Å deep: 535.39", "Hf bonded to 6 O, 1.3 Å deep: 21.36", "Hf bonded to 6 O, 2.1 Å deep: 22.14", "Hf bonded to 7 O, 2.2 Å deep: 22.02", "O bonded to 4 Hf, 2.2 Å deep: 536.06"], "structure": {"about": "In Å, with z along the outward normal. The atoms with lines are numbered, and the rest of the species and the slab's nearest atoms follow.", "cell_ang": [[11.045, 0.0, 0.0], [-0.301, 10.819, 0.0], [0.0, 0.0, 22.0]], "atoms": ["S1 0.00 0.00 0.00", "Hf2 -0.69 -0.61 -2.30", "O3 0.36 3.19 -1.09", "H 1.02 -0.85 0.18", "H 0.19 2.61 -0.33", "O 0.65 -2.12 -2.47", "O 0.27 0.72 -3.53", "Hf 1.92 4.61 -1.56", "O -1.77 1.24 -1.97", "Hf -0.50 2.68 -3.02", "O -1.84 -2.46 -1.96", "O -2.32 -0.55 -3.84", "O 1.35 3.67 -3.25", "O -1.23 -6.15 -2.67", "O 3.48 -1.66 -1.43", "O 3.57 3.63 -1.11", "Hf -3.44 -2.24 -3.18", "O 1.74 -4.50 -0.66", "Hf -3.56 1.15 -2.99", "Hf 2.31 -3.18 -2.03", "Hf -0.86 -4.12 -2.77", "O -0.75 -3.29 -4.63", "O -4.26 -0.62 -2.12"]}, "run_times": ["the ground state of a slab in VASP, in PBEsol and then r²SCAN and then HSE06, with its answer to a field (96 atoms): 1,615 s on 16 vCPUs (AMD EPYC).", "a core hole of a slab in VASP, in PBEsol and then r²SCAN and then HSE06, 3 runs (96 atoms): 999 to 1,256 s each on 16 vCPUs (AMD EPYC, Intel Xeon)."]}